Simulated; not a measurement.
{"formula": "MgCrPd6", "space_group": "P4/mmm", "property": "Bader charges", "method": {"name": "r²SCAN, with Bader's analysis of the density", "program": "our DFT code", "known_error": "In our tests on over 100 crystals, our DFT code's and VASP's mean charges of an element differed by 0.01 e in the median, and by about 0.3 e at most, in perchlorates, where our DFT code's match a calculation with all the electrons."}, "notes": ["Sites are numbered by element in the order of the structure's list, and are given only where an element's atoms differ by 0.05 e or more.", "A Bader charge is not an oxidation state: in a salt it's usually smaller, and in an alloy it also counts how the atoms share the space.", "Our own script averages the atoms' charges, and gives any maximum of the density on a bond between two like atoms of a non-metal or metalloid to those atoms.", "Electrons between the atoms, as in an electride, count as an atom's unless the density has a maximum there.", "The remaining notes are on the crystal's structure and ground state.", "r²SCAN can give a metal moments that are too large, or that the real one lacks, and can choose the wrong order."], "values": {"mean_charges_e": {"Mg": 1.61, "Cr": 1.04, "Pd": -0.44}, "charges_of_unlike_sites_e": {"Pd1": -0.56, "Pd2": -0.33, "Pd3": -0.44}, "mean_basin_volumes_Å3": {"Mg": 5.4, "Cr": 10.6, "Pd": 17.3}}, "structure": {"cell": {"a": 3.907, "c": 7.838}, "sites": [["Mg", "1a", 0, 0, 0], ["Cr", "1b", 0, 0, 0.5], ["Pd", "1c", 0.5, 0.5, 0], ["Pd", "1d", 0.5, 0.5, 0.5], ["Pd", "4i", 0, 0.5, 0.2542]], "relaxed_in": "r²SCAN", "starting_structure": "a calculated one from the Alexandria database"}, "ground_state": {"method": "r²SCAN", "program": "our DFT code", "energy_above_hull_meV_per_atom": 0, "magnetic_order": "antiferromagnetic"}, "run_times": {"this_property": ["Our DFT code, r²SCAN single point with Bader charges (16 atoms, 392 k-points, spin-polarised): 34 s on 16 vCPUs (AMD EPYC)."]}}